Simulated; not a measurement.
{"step": "cyclo[C(CHC)CCCHCHCH]* → CCHCHCHC(C)CHC*", "face": "Ru(0001)", "about": "Part of a network of reactions for the thermal atomic layer deposition of Ru on itself. The slab was cut from the crystal at rev-vdW-DF2's lattice (a = 2.711, c = 4.276 Å), and is 6.4 Å thick, with its lowest 50% of atoms held. In rev-vdW-DF2's tests of this slab with Cl, CO and an adatom, a finer k-mesh than the energies' moved an energy of adsorption by up to 0.01 eV (0.5%), a wider cell (where the site was the same) by 0.01 eV (0.6%), and more held layers by 0.07 eV (3.3%), where the percentages are of those energies' mean size.", "method": "Plane-wave PAW DFT in our DFT code. rev-vdW-DF2 made the structures and vibrations, from starts that learned potentials proposed, and r²SCAN+rVV10, optB88-vdW and RPBE are single points on those structures. optB88-vdW is close kin to rev-vdW-DF2, so their agreement shows little, and RPBE has no dispersion, so it binds large fragments too weakly. A star marks what is adsorbed. Each fragment is alone in its cell on a clean face, where a film that grows is crowded and rough. Energies are electronic, with no zero-point energy unless they say so. The slab is Ru64, with its lowest 32 atoms held, in a cell of 1.02 nm² by 25 Å, with a dipole correction. Its k-mesh is 2×2 shifted for structures and 3×3 shifted for energies, which are extrapolated from a Gaussian smearing of 0.2 eV. Each energy had a search for lower electronic states. rev-vdW-DF2's also tested for a magnet, and the other methods have spin only where it found one. Wavenumbers are with the slab held still, so by the reduced mass the stretch of a bond to one of its atoms is too low, by up to about half where that atom is much the lighter. Reactants and products are each at their lowest found, and apart, from runs that aren't among those timed here. Atoms count as bonded within 1.22 times the sum of their covalent radii plus 0.1 Å, and hollows of different stacking aren't told apart.", "search": "The learned potential PET-MAD began 18 scans and 40 guesses with the bonds half made, and refined the lowest, which it also tried at 24 other places. Another learned potential climbed from 32 copies of the lowest tops. DFT tried 3 of the lowest paths, and a lower one may exist. Moves between sites and conformers are taken to be faster than the step. One calculator jumped between all these structures, which is the likely cause of any warning on its trajectory's energy.", "known_errors": ["Against 15 barriers of small molecules on Ru, Rh, Ir and NiAl, derived from measurements (three are those of functionals that match molecular beams, one of them RPBE), the mean absolute error was 0.41 eV (46% of the mean size) in rev-vdW-DF2, 0.50 (55%) in r²SCAN+rVV10, 0.35 (39%) in optB88-vdW and 0.16 (18%) in RPBE. On average rev-vdW-DF2 put the 7 from the gas 0.56 eV (77%) too low, the 5 splittings on the surface 0.29 eV (31%) too low and the 3 recombinations 0.28 eV (22%) too high. In rev-vdW-DF2, 29 differences between them of over 0.2 eV (0.87 on average) were 58% off, and 86% had the right sign. So rev-vdW-DF2 missed our pass mark (0.2 eV and 25%, with differences under 50% off and 85% right in sign). RPBE met it. Trends between faces are barely tested. No measured case had a halogen, a precursor or a large ligand, or was on Mo or a silicide.", "A random 162 steps were searched again on PET-MAD alone, about three times as hard and from another seed. In rev-vdW-DF2 its top was over 0.1 eV lower (about 14% of a typical barrier) in 24, and that much higher in 11. Only 10 of the lower ones were converged saddles that lead to the products, and those were at most 0.5 eV lower.", "As a test of the program alone, VASP made r²SCAN+rVV10 single points on the same structures for 1099 steps of smaller fragments without spin. Its barriers differed from our DFT code's by a mean 0.004 eV (0.6% of their mean size), and by at most 0.03."], "outcome": "The top is a saddle that was converged on DFT's forces, with a negative curvature along its mode. DFT relaxations from its two sides gave the structures before and after it. Those could stop at 0.05 eV/Å, so either may be a shelf and no true minimum.", "top_above_the_reactants_eV": {"rev-vdW-DF2": 0.93, "r²SCAN+rVV10": 0.96, "optB88-vdW": 0.99, "RPBE": 0.96, "range": "0.06 eV, 6% of their mean size (0.06 eV without RPBE)"}, "reaction_energy_eV": {"rev-vdW-DF2": -0.3, "r²SCAN+rVV10": -0.38, "optB88-vdW": -0.2, "RPBE": -0.1, "range": "0.28 eV, 114% of their mean size (0.18 eV without RPBE)", "signs": "agree"}, "rates": {"about": "By transition-state theory, at kT/h over the highest in free energy of the top and the two sides, with no tunnelling, diffusion or count of equivalent paths. Where two fragments meet, a constant is per site, and is to be multiplied by both coverages. The adsorbate's atoms vibrate harmonically on a rigid slab, with imaginary modes and those under 50 cm⁻¹ raised to that, which understates the entropy of what is loosely bound.", "°C": [200, 300, 400], "forward": {"rev-vdW-DF2_zero_point_change_to_the_top_eV": -0.1, "rev-vdW-DF2_prefactor_over_the_top_at_300_°C_per_s": "9.7e+12", "log10_rate_constant_per_s": {"rev-vdW-DF2": [4.0, 5.6, 6.8], "r²SCAN+rVV10": [3.7, 5.4, 6.6], "optB88-vdW": [3.4, 5.2, 6.4], "RPBE": [3.7, 5.4, 6.6], "range": [0.6, 0.4, 0.4], "range_without_RPBE": [0.6, 0.4, 0.4]}}, "backward": {"rev-vdW-DF2_zero_point_change_to_the_top_eV": -0.04, "rev-vdW-DF2_prefactor_over_the_top_at_300_°C_per_s": "1.9e+13", "log10_rate_constant_per_s": {"rev-vdW-DF2": [0.5, 2.8, 4.4], "r²SCAN+rVV10": [-0.6, 1.9, 3.6], "optB88-vdW": [1.0, 3.2, 4.7], "RPBE": [2.3, 4.3, 5.7], "range": [2.9, 2.4, 2.1], "range_without_RPBE": [1.6, 1.3, 1.1]}}}, "in_rev-vdW-DF2": {"apart": {"cyclo[C(CHC)CCCHCHCH]*": "C to 3 Ru; C to 1 Ru; C to 2 Ru (×2)", "CCHCHCHC(C)CHC*": "C to 3 Ru (×3); C to 1 Ru (×3)"}, "along_the_path": {"before": {"eV_against_the_top_on_the_structures_mesh": -0.91, "parting_C5–C6_Å": 1.41, "bonded": "C to 3 Ru; C to 1 Ru; C to 2 Ru (×2)"}, "top": {"eV_against_the_top_on_the_structures_mesh": 0.0, "parting_C5–C6_Å": 1.96, "bonded": "C to 3 Ru (×2); C to 1 Ru; C to 2 Ru"}, "after": {"eV_against_the_top_on_the_structures_mesh": -1.23, "parting_C5–C6_Å": 2.79, "bonded": "C to 3 Ru (×3); C to 1 Ru (×3)"}}, "at_the_top": {"bonds_to_the_slab_Å": {"C1–Ru(s)": [1.99, 2.02, 2.1], "C2–Ru(s)": [2.39], "C5–Ru(s)": [2.05, 2.06, 2.09], "C6–Ru(s)": [1.98, 2.04]}, "own_bonds_Å": {"C1–C2": 1.41, "C2–C4": 1.47, "C4–C5": 1.45, "C6–C7": 1.4, "C7–C9": 1.4, "C4–C11": 1.4, "C9–C11": 1.39}, "bader_charge_e": -1.22, "bader_charges_e": {"C1": -0.49, "C2": -0.07, "C4": 0.0, "C5": -0.46, "C6": -0.38, "C7": -0.01, "C9": 0.01, "C11": -0.0}, "work_function_eV": {"clean": 5.3, "with_it": 4.48}, "d_band_centre_of_the_bonded_atoms_when_clean_eV": -1.46, "largest_move_of_a_slab_atom_Å": 0.16, "wavenumbers_cm-1": "377i 57 162 169 250 295 327 331 386 442 477 492 501 538 598 646 683 761 810 833 923 952 1038 1128 1147 1168 1189 1271 1332 1366 1468 1501 3045 3048 3072 3094", "structure_Å": "C1 0.00 0.00 1.30; C2 -0.54 -0.88 2.27; H3 -1.26 -0.56 3.03; C4 0.20 -2.13 2.45; C5 1.14 -2.38 1.38; C6 1.82 -4.22 1.56; C7 1.64 -4.67 2.88; H8 2.17 -5.60 3.13; C9 0.80 -4.10 3.82; H10 0.67 -4.62 4.78; C11 0.06 -2.94 3.60; H12 -0.65 -2.60 4.36; Ru(s) -1.47 -0.85 0.07; Ru(s) 1.35 -0.82 0.05; Ru(s) -0.08 1.59 0.10; Ru(s) -0.17 -3.23 0.05; Ru(s) 2.67 -3.13 0.15; Ru(s) 1.28 -5.54 0.09"}}, "run_times": ["a search for a fragment's poses with the learned potential PET-MAD (76 atoms): 590 s on 16 vCPUs (AMD EPYC).", "a search for a step's saddles with the learned potential PET-MAD (76 atoms): 695 s on 16 vCPUs (AMD EPYC).", "rev-vdW-DF2 search for a saddle and its ends in our DFT code, with the learned potential PET-MAD choosing the steps, 2 runs (76 atoms): 344 to 525 s each on 16 vCPUs (AMD EPYC).", "rev-vdW-DF2 relaxation of a slab in our DFT code (64 atoms): 29 s on 16 vCPUs (AMD EPYC).", "rev-vdW-DF2 single point on a slab in our DFT code, with a search for lower electronic states, 3 runs (64 to 76 atoms): 18 to 319 s each on 16 vCPUs (AMD EPYC).", "r²SCAN+rVV10 single point on a slab in our DFT code, with a search for lower electronic states, 2 runs (64 to 76 atoms): 115 to 133 s each on 16 vCPUs (AMD EPYC).", "optB88-vdW single point on a slab in our DFT code, with a search for lower electronic states, 2 runs (64 to 76 atoms): 35 to 52 s each on 16 vCPUs (AMD EPYC).", "RPBE single point on a slab in our DFT code, with a search for lower electronic states, 2 runs (64 to 76 atoms): 31 to 39 s each on 16 vCPUs (AMD EPYC).", "searches for saddles and their ends with a learned potential, and not DFT (76 atoms): 33 s on one shared H100.", "rev-vdW-DF2 force constants of an adsorbate by finite differences in our DFT code, 2 runs (76 atoms): 484 to 489 s each on 16 vCPUs (AMD EPYC)."]}